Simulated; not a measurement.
{"reaction": "Co(CO)2(NO)(SMe2) → Co(CO)(NO)(SMe2) + CO", "what": "Loss of CO from dicarbonyl(dimethyl sulfide)(nitrosyl)cobalt as a neutral molecule, in the gas", "ligands": {"CO": "carbonyl", "NO": "nitrosyl", "SMe2": "dimethyl sulfide"}, "about": "Each species is calculated as one uncharged molecule in vacuum, in its lowest form found, whatever its form in a real solid, liquid or vapour. Molecules are chosen to fill series, and some have never been made.", "series": ["Loss of CO from Co(CO)2(NO)Z (Z neutral) as a neutral molecule, in the gas"], "method": {"program": "The DFT code, in Gaussian basis sets, with all electrons and scalar relativity (X2C).", "structures": "Shapes, conformers and spins were searched with the learned potential OrbMol-v2. The lowest few of each spin were then relaxed in PBE0-D3(BJ), which also gave the harmonic vibrations. That used x2c-TZVPPall on C and H, and the energies' basis on other atoms.", "energies": "Single points on those structures, each with a search for lower electronic states, in x2c-TZVPPall (quadruple zeta from K on) with added diffuse functions, and with no counterpoise correction. Open shells are unrestricted, and so is a singlet where that lowers it. Each species has the spin that is lowest in ωB97M-V, which is the main method. ωB97M(2) is a double hybrid. Its second-order term can fail badly for a partly filled d shell, above all in the first row.", "thermal_terms": "An ideal gas at 1 bar, of rigid rotors with PBE0-D3(BJ)'s unscaled harmonic vibrations. The entropy of modes under about 100 cm⁻¹ is damped by Grimme's formula. Only one conformer counts, so entropies and free energies of floppy molecules are rough. All the methods share these terms, and the spin–orbit shift.", "charges_and_bond_orders": "Intrinsic charges and spin populations come from the DFT code's own form of intrinsic atomic orbitals, and bond orders are Wiberg–Mayer indices in similar orbitals.", "spin_orbit_coupling": "Only degenerate radicals' first-order lowering is counted, from their PBE0 orbitals, or for a free atom from the DFT code's built-in PBE atom."}, "check_against_measurements": "On 25 measured binding enthalpies of neutral ligands (mostly CO on transition metals, and amines and ethers on group 13), ωB97M-V is off by a mean of 13 kJ/mol (12%), and misses the marks that were set beforehand. Its changes between like molecules are 52% off, and 23 of the 27 clear ones have the right sign. The other methods' mean errors are PBE0-D3(BJ) 14% (a miss), r²SCAN-D4 17% (a miss), ωB97M(2) 27% (a miss), CCSD(T) 9.9% on 18. CCSD(T)'s leaves out 2 cases with a free Cu atom or opposed spins, withheld by a rule made after this check showed that such values can be far off.", "check_of_the_search": "Of 139 random reactions that were searched again, with 2.5 times the effort and other random starts, 0 of 263 species and 2 of 32 saddles came out over 4 kJ/mol lower. The largest fall in a barrier was 41 kJ/mol (13%). The reaction enthalpies moved by a mean of 0.1 kJ/mol (0.04%). That leaves out 1 whose repeat hadn't ended.", "doubts": ["Some of these results are doubtful; see the notes after them."], "products_less_reactants": {"enthalpy_at_298_K_kJ_per_mol": {"ωB97M-V": 107.3, "PBE0-D3(BJ)": 133.3, "r²SCAN-D4": 178.9, "ωB97M(2)": 210.8}, "agreement": "The 4 values agree on its sign. They span 103 kJ/mol, or 96% of ωB97M-V's.", "no_value": {"CCSD(T)": "A species has opposed spins, which this run wasn't set up to hold."}, "its_parts_kJ_per_mol": {"ωB97M-V electronic energy": 114.1, "spin–orbit shift": 0.0, "PBE0-D3(BJ) zero-point energy": -9.9, "heating to 298 K": 3.2}, "PBE0-D3(BJ)_entropy_at_298_K_J_per_mol_K": 158, "ωB97M-V_Gibbs_energy_at_1_bar_kJ_per_mol": {"298 K": 60, "500 K": 27, "700 K": -5}, "D3(BJ)_dispersion's_part_of_PBE0's_value_kJ_per_mol": 10.1}, "the_broken_bond_in_PBE0-D3(BJ)": {"ligand": "CO", "distances_Å": {"Co–C": 1.794}, "bond_order": 0.74, "relaxed_force_constant_N_per_m": 240, "ligand's_intrinsic_charge_e": -0.22, "ligand's_Bader_charge_e": -0.2, "electronic_energy_to_part_the_unrelaxed_fragments_kJ_per_mol": 175, "their_relaxation_afterwards_kJ_per_mol": {"the rest": -34, "the ligand": -1}}, "ceilings_on_the_rate": {"method": "A rough ceiling, as no path was searched: the equilibrium constant, times the rate at which the two products would rejoin if every collision of hard spheres 5 Å across did so, and at most kT/h. A barrier to rejoining, a change of spin or the need to line up makes the real rate lower, perhaps by powers of ten. It's the forward rate alone, in the high-pressure limit, so a small molecule at a reactor's pressure can be far slower, and a surface far faster. The rates aren't checked against measurements, and an error of 10 kJ/mol changes one 8-fold at 300 °C. The methods share their entropies, whose error can be tenfold too, and isn't in the spread.", "200 °C": {"log10_of_the_rate_per_s": {"ωB97M-V": 6.4, "PBE0-D3(BJ)": 3.5, "r²SCAN-D4": -1.5, "ωB97M(2)": -5.0}, "spread_across_methods_in_powers_of_ten": 11.4, "in_ωB97M-V": {"set_by": "the products' parting", "ΔH_kJ_per_mol": 106, "log10_of_the_prefactor_of_exp(−ΔH/RT)_per_s": 18.1}}, "300 °C": {"log10_of_the_rate_per_s": {"ωB97M-V": 8.4, "PBE0-D3(BJ)": 6.1, "r²SCAN-D4": 1.9, "ωB97M(2)": -1.0}, "spread_across_methods_in_powers_of_ten": 9.4, "in_ωB97M-V": {"set_by": "the products' parting", "ΔH_kJ_per_mol": 105, "log10_of_the_prefactor_of_exp(−ΔH/RT)_per_s": 18.0}}, "400 °C": {"log10_of_the_rate_per_s": {"ωB97M-V": 9.9, "PBE0-D3(BJ)": 7.8, "r²SCAN-D4": 4.3, "ωB97M(2)": 1.8}, "spread_across_methods_in_powers_of_ten": 8.0, "in_ωB97M-V": {"set_by": "the products' parting", "ΔH_kJ_per_mol": 105, "log10_of_the_prefactor_of_exp(−ΔH/RT)_per_s": 18.0}}}, "species": [{"species": "Co(CO)2(NO)(SMe2)", "name": "dicarbonyl(dimethyl sulfide)(nitrosyl)cobalt", "formula": "C4H6CoNO3S", "spin": "singlet", "⟨S²⟩_in_ωB97M-V": 0.842, "starts_relaxed": {"by the learned potential": 24, "by DFT, until clearly higher": 3}, "in_PBE0-D3(BJ)": {"bonds_to_the_centre": [{"ligand": "CO", "count": 2, "distances_Å": {"Co–C": 1.791}, "bond_order": 0.75, "relaxed_force_constant_N_per_m": 244, "ligand's_intrinsic_charge_e": -0.22}, {"ligand": "NO", "count": 1, "distances_Å": {"Co–N": 1.671}, "bond_order": 0.97, "relaxed_force_constant_N_per_m": 299, "ligand's_intrinsic_charge_e": -0.39}, {"ligand": "SMe2", "count": 1, "distances_Å": {"Co–S": 2.281}, "bond_order": 0.27, "relaxed_force_constant_N_per_m": 95, "ligand's_intrinsic_charge_e": 0.17}], "angles_degrees": {"C–Co–C": [102], "C–Co–N": [119], "C–Co–S": [100, 101], "N–Co–S": [113]}, "centre's_charge_e": {"intrinsic": 0.65, "Bader": 0.7}, "centre's_intrinsic_spin_population": 1.14, "dipole_moment_D": 4.45, "highest_filled_level_eV": -6.14, "orbital_gap_eV": 4.74, "zero_point_energy_kJ_per_mol": 266.7, "entropy_at_298_K_J_per_mol_K": 488, "strongest_harmonic_infrared_bands_[cm⁻¹,km/mol]": [[402, 38], [487, 39], [1863, 995], [2095, 1071], [2140, 664]], "atoms_Å": "Co 0.000 0.000 0.000; C -0.733 -1.547 0.528; O -1.154 -2.549 0.868; C -0.055 -0.142 -1.787; O -0.045 -0.257 -2.920; N 1.412 0.522 0.724; O 2.418 0.857 1.208; C -1.035 3.071 0.180; S -1.742 1.428 0.355; C -2.028 1.420 2.128; H -1.775 3.823 0.456; H -0.766 3.194 -0.867; H -0.141 3.167 0.794; H -2.441 0.445 2.381; H -2.747 2.196 2.390; H -1.092 1.565 2.666"}}, {"species": "Co(CO)(NO)(SMe2)", "name": "carbonyl(dimethyl sulfide)(nitrosyl)cobalt", "formula": "C3H6CoNO2S", "spin": "singlet", "⟨S²⟩_in_ωB97M-V": 1.164, "starts_relaxed": {"by the learned potential": 24, "by DFT, until clearly higher": 1}, "in_PBE0-D3(BJ)": {"bonds_to_the_centre": [{"ligand": "CO", "count": 1, "distances_Å": {"Co–C": 1.768}, "bond_order": 0.91, "relaxed_force_constant_N_per_m": 281, "ligand's_intrinsic_charge_e": -0.26}, {"ligand": "NO", "count": 1, "distances_Å": {"Co–N": 1.682}, "bond_order": 0.95, "relaxed_force_constant_N_per_m": 290, "ligand's_intrinsic_charge_e": -0.44}, {"ligand": "SMe2", "count": 1, "distances_Å": {"Co–S": 2.228}, "bond_order": 0.33, "relaxed_force_constant_N_per_m": 91, "ligand's_intrinsic_charge_e": 0.15}], "angles_degrees": {"C–Co–N": [124], "C–Co–S": [109], "N–Co–S": [125]}, "centre's_charge_e": {"intrinsic": 0.55, "Bader": 0.68}, "centre's_intrinsic_spin_population": 1.43, "dipole_moment_D": 5.71, "highest_filled_level_eV": -5.61, "orbital_gap_eV": 3.89, "zero_point_energy_kJ_per_mol": 243.4, "entropy_at_298_K_J_per_mol_K": 448, "strongest_harmonic_infrared_bands_[cm⁻¹,km/mol]": [[465, 32], [1053, 32], [1838, 850], [2093, 992], [3063, 29]], "atoms_Å": "Co 0.000 0.000 0.000; C -1.001 0.756 -1.245; O -1.728 1.211 -2.002; N -0.536 -0.310 1.563; O -1.007 -0.541 2.613; C 1.347 -1.635 -2.579; S 1.762 -0.968 -0.962; C 2.170 -2.481 -0.082; H 2.218 -2.134 -3.004; H 1.066 -0.792 -3.206; H 0.510 -2.326 -2.504; H 3.027 -2.962 -0.552; H 1.314 -3.154 -0.065; H 2.422 -2.194 0.937"}}, {"species": "CO", "name": "carbon monoxide", "formula": "CO", "smiles": "[C-]#[O+]", "spin": "singlet"}], "notes_on_the_results": {"doubts": ["Without the double hybrid the functionals' values of the reaction energy still span 72 kJ/mol, and no CCSD(T) decides between them.", "In ωB97M-V, Co(CO)2(NO)(SMe2) is a mixture of spins (⟨S²⟩ is 0.84, against 0.00 for a pure singlet), and its energy isn't corrected for that.", "The DFT code warned of Co(CO)2(NO)(SMe2) in r²SCAN-D4 (changed spin), so that method's value is less sure.", "In ωB97M-V, Co(CO)(NO)(SMe2) is a mixture of spins (⟨S²⟩ is 1.16, against 0.00 for a pure singlet), and its energy isn't corrected for that."]}, "run_times": ["search over shapes, conformers and spins, with the learned potential OrbMol-v2, 3 runs (2 to 16 atoms): 11 to 130 s each on 4 vCPUs (AMD EPYC, Intel Xeon).", "PBE0-D3(BJ) relaxations and vibrations, in the DFT code, 2 runs (14 to 16 atoms): 583 to 1,530 s each on 8 vCPUs (AMD EPYC).", "single points in four functionals, with PBE0's charges and bond orders, in the DFT code, 2 runs (14 to 16 atoms): 387 to 429 s each on 8 vCPUs (AMD EPYC).", "PBE0-D3(BJ) relaxations and vibrations, in the DFT code (2 atoms): 6 s on 4 vCPUs (AMD EPYC).", "single points in four functionals, with PBE0's charges and bond orders, in the DFT code (2 atoms): 9 s on 4 vCPUs (AMD EPYC).", "CCSD(T) in a triple-zeta basis, and MP2 in a quadruple-zeta one, in the DFT code, 4 runs (14 to 16 atoms): 950 to 3,169 s each on 16 vCPUs (AMD EPYC, Intel Xeon).", "CCSD(T) in a triple-zeta basis, and MP2 in a quadruple-zeta one, in the DFT code (2 atoms): 3 s on 4 vCPUs (AMD EPYC).", "PBE0-D3(BJ) single points of the two unrelaxed fragments, in the DFT code (14 atoms): 106 s on 4 vCPUs (AMD EPYC)."]}